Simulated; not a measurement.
{"step": "Si–Si + H₂ → Si–H + H–Si", "site": "a vacancy of O", "place": "0.9 Å into the amorphous HfSiO₄ from interface 1, the upper (001) face of Si under HfSiO₄", "stack": "HfSiO₄ on Si(001)", "series": ["the reactions of one O vacancy (at O112, a vacancy of O) in a stack of HfSiO₄ on Si(001), by the reagent", "the step Si–Si + H₂ → Si–H + H–Si, at the O vacancy of amorphous HfSiO₄ in a stack of HfSiO₄ on Si(001), by its depth at interface 1, the upper (001) face of Si under HfSiO₄"], "model": "The clean cell has 234 atoms and is 10.9 × 10.9 Å in the plane. It repeats 17 Å of Si and 16 Å of amorphous HfSiO₄, with no vacuum. The cell is a periodic stack of 17 Å of Si(001), at its own r²SCAN lattice in the plane, and 16 Å of amorphous HfSiO₄, of about 5.5 g/cm³. The channel's two faces have 24 Si–O and 4 Si–H bonds, and 2 Si–Si between their own atoms. The film has just enough oxygen to close every shell. The learned potentials NEP89 and PET-MAD melted the film and cooled it over about 160 ps, with restraints that kept the faces' chosen bonds, the layers and a small dipole, and kept it from crystallising. It was chosen from several such quenches for a clean gap and a weak field in the channel, in r²SCAN. r²SCAN made and undid 24 defects in it, to let it settle, and relaxed its atoms and its period. A real interface has many local structures, and this is only one model.", "method": "Plane-wave PAW DFT in our DFT code, with waves that fade out about a cutoff of 510 eV and end at 561, the one k-point (¼, ¼, ¼) and 0.01 eV of Gaussian smearing. A model of springs sketched routes for this step, with its possible partners and the sides from which they meet. PET-MAD and another learned potential followed those, and proposed 2 routes. The meta-GGA r²SCAN took a single point at each one's top, and relaxed the ends of each, with all atoms free in a fixed lattice. It ran a climbing-image nudged elastic band of five inner images on 2 of them, and the one with about the lowest top is given, with a preference for the named bonds and for low ends. The screened hybrid HSE06 then relaxed that route's ends and band again. The values in the double range-separated hybrid HISS are single points on HSE06's structures. The values in r²SCAN+rVV10 and the GGA RPBE are single points on r²SCAN's structures. The periodic images of each stage's fitted dipole are removed by this study's own model of layered dielectrics. Every functional's start, top and end were solved with a search for lower electronic states. This is one step at one site of one model, and another mechanism can be lower. The energies have no vibrations, tunnelling or temperature.", "known_errors": "Against 10 measured activation energies of H₂'s reaction with dangling bonds and of the H's loss, with zero-point terms, HSE06 was 0.35 eV off on average (16% of their size). That missed our marks, but beat predicting no change between like cases. The others' mean misses were: HISS 0.36 eV (17%), r²SCAN 0.39 eV (18%). At the Si and Ge of a channel, its barriers counted from H₂ in the gas were on average 0.33 eV too low (21%), and its energies to free an H atom 0.48 eV too high (18%). Some of the measured barriers count from H₂ dissolved in the oxide, which could move that first error by 0.1 eV (6%) either way. Those are all in Si, SiGe, SiC or SiO₂, and no other material's, passivant's or step's energy was checked. In 162 cases drawn at random, a wider search from another seed found a top over 0.1 eV lower in r²SCAN for 11, by up to 1.05 eV (65% of its barrier). In 124 cases, VASP's r²SCAN barrier on the same structures differed by 0.01 eV on average (0.9%). A site alone was relaxed once from the clean stack's structure, with no search for lower forms. ", "conventions": "The reaction energy is the end's less the start's. Each is this route's own local minimum, with the reactants or the products side by side, and their lowest form can lie well under it. Atoms keep their numbers in the clean stack, but for added ones and the site's own H, which follow those, and z runs across the layers. Each near atom is given in one periodic image, so a bond may cross the cell's edge. An IAO charge is an atom's charge in our DFT code's intrinsic atomic orbitals.", "bonds_in_HSE06": {"broken": ["Si101–Si219", "H235–H236"], "formed": ["Si101–H235", "Si219–H236"]}, "barrier_eV": {"HSE06": 1.42, "HISS": 1.56, "r²SCAN": 1.42, "r²SCAN+rVV10": 1.44, "RPBE": 1.41}, "reverse_barrier_eV": {"HSE06": 2.09, "HISS": 2.41, "r²SCAN": 2.01, "r²SCAN+rVV10": 1.97, "RPBE": 1.72}, "reaction_energy_eV": {"HSE06": -0.67, "HISS": -0.85, "r²SCAN": -0.58, "r²SCAN+rVV10": -0.53, "RPBE": -0.31}, "eV over the neutral site alone and H₂ in the gas": {"start": {"HSE06": 0.27, "HISS": 0.23, "r²SCAN": 0.22, "r²SCAN+rVV10": 0.12, "RPBE": 0.52}, "top": {"HSE06": 1.7, "HISS": 1.79, "r²SCAN": 1.65, "r²SCAN+rVV10": 1.56, "RPBE": 1.93}, "end": {"HSE06": -0.39, "HISS": -0.61, "r²SCAN": -0.36, "r²SCAN+rVV10": -0.41, "RPBE": 0.21}}, "agreement_of_the_functionals": {"spread_of_the_barrier": "0.15 eV, or 11% of HSE06's barrier", "all_give_the_reaction_energy_one_sign": true}, "paths": {"HSE06": {"distance_along_it_angstrom": [0.0, 1.2, 2.49, 3.52, 4.78, 6.25, 7.65], "uncorrected_energy_eV": [0.0, 0.09, 0.26, 0.21, 1.42, -0.44, -0.67], "lengths_angstrom": {"Si101–Si219": [2.48, 2.48, 2.45, 2.48, 2.8, 3.53, 3.51], "Si101–H235": [3.37, 2.93, 2.35, 2.14, 1.67, 1.48, 1.47], "Si219–H236": [2.91, 2.67, 2.72, 2.91, 1.94, 1.44, 1.45], "H235–H236": [0.75, 0.75, 0.76, 0.76, 1.09, 1.66, 1.88]}}, "r²SCAN": {"distance_along_it_angstrom": [0.0, 0.98, 2.67, 3.56, 4.89, 6.2, 7.85], "uncorrected_energy_eV": [0.0, 0.05, 0.31, 0.28, 1.42, -0.25, -0.58], "lengths_angstrom": {"Si101–Si219": [2.48, 2.47, 2.45, 2.47, 2.78, 3.49, 3.49], "Si101–H235": [3.4, 3.02, 2.35, 2.2, 1.67, 1.48, 1.47], "Si219–H236": [2.9, 2.7, 2.75, 2.95, 1.95, 1.44, 1.45], "H235–H236": [0.74, 0.74, 0.75, 0.76, 1.1, 1.65, 1.91]}}}, "hydrogen's_vibrations_in_r²SCAN": {"moving_atoms_with_all_others_held": ["H235", "H236"], "harmonic_modes_per_cm": {"start": [218, 270, 378, 422, 544, 4356], "top": ["1243i", 600, 931, 993, 1569, 1721], "end": [657, 703, 786, 999, 2230, 2382], "H₂ in the gas": [4437]}, "zero_point_energy_to_add_eV": {"barrier": {"H": -0.023, "D": -0.017}, "top_over_H₂_in_the_gas": {"H": 0.09, "D": 0.06}, "reverse_barrier": {"H": -0.121, "D": -0.085}, "reaction_energy": {"H": 0.097, "D": 0.069}}}, "rates": {"about": "Estimates as (kT/h) exp(−barrier/kT), with any zero-point term above, and with no entropy or tunnelling. They are for atoms that already lie as at that end, so the supply of a reactant isn't in them. A barrier under 0.15 eV has none, nor has a path with no top between its ends, or an end that is held or that lies over a dip. The isotope ratio is from the harmonic partition functions of the modes above. An error of 0.1 eV is a factor of 18 at 125 °C, and of 6 at 400 °C.", "forward at 125 °C": {"log10_per_second": {"HSE06": -4.8, "HISS": -6.5, "r²SCAN": -4.8, "r²SCAN+rVV10": -5.0, "RPBE": -4.6}, "spread_in_decades": 1.9, "rate_over_that_with_D_for_every_moving_H": 2.4}, "forward at 400 °C": {"log10_per_second": {"HSE06": 2.7, "HISS": 1.6, "r²SCAN": 2.7, "r²SCAN+rVV10": 2.5, "RPBE": 2.8}, "spread_in_decades": 1.2, "rate_over_that_with_D_for_every_moving_H": 2.2}, "reverse at 125 °C": {"log10_per_second": {"HSE06": -12.0, "HISS": -16.1, "r²SCAN": -11.0, "r²SCAN+rVV10": -10.5, "RPBE": -7.3}, "spread_in_decades": 8.8, "rate_over_that_with_D_for_every_moving_H": 3.0}, "reverse at 400 °C": {"log10_per_second": {"HSE06": -1.6, "HISS": -4.0, "r²SCAN": -1.0, "r²SCAN+rVV10": -0.7, "RPBE": 1.2}, "spread_in_decades": 5.2, "rate_over_that_with_D_for_every_moving_H": 2.1}}, "electrons_in_HSE06": {"gap of Si, eV": 1.13, "start": {"iao_charges": {"H235": 0.03, "H236": -0.02, "Si219": 1.39, "Si101": 0.45}}, "top": {"iao_charges": {"H235": -0.13, "H236": 0.07, "Si219": 1.35, "Si101": 0.59}, "localised orbitals over the valence edge of Si": [{"eV": 2.29, "spin": "both", "filling": 0.0, "largest_shares": {"Si101": 0.12, "H236": 0.07, "Si95": 0.05, "Si219": 0.05}}]}, "end": {"iao_charges": {"H235": -0.09, "H236": -0.16, "Si219": 1.51, "Si101": 0.59}}}, "ends_in_HSE06": {"start": [{"atom": "H235", "bonds_angstrom": {"H236": 0.746}}, {"atom": "H236", "bonds_angstrom": {"H235": 0.746}}, {"atom": "Si219", "bonds_angstrom": {"O215": 1.626, "O133": 1.68, "O220": 1.688, "Si101": 2.484}, "bond_angles_degrees": [92.8, 93.9, 103.0, 108.2, 114.5, 134.6]}, {"atom": "Si101", "bonds_angstrom": {"O105": 1.726, "Si90": 2.378, "Si95": 2.439, "Si219": 2.484}, "bond_angles_degrees": [87.7, 99.9, 107.6, 107.6, 110.0, 137.2]}], "end": [{"atom": "H235", "bonds_angstrom": {"Si101": 1.472}}, {"atom": "H236", "bonds_angstrom": {"Si219": 1.447}}, {"atom": "Si219", "bonds_angstrom": {"H236": 1.447, "O215": 1.601, "O220": 1.667, "O133": 1.671}, "bond_angles_degrees": [92.3, 104.3, 109.4, 116.0, 117.5, 117.5]}, {"atom": "Si101", "bonds_angstrom": {"H235": 1.472, "O105": 1.721, "Si95": 2.307, "Si90": 2.361}, "bond_angles_degrees": [98.0, 103.6, 104.9, 113.4, 117.0, 119.4]}]}, "near_atoms_in_HSE06_angstrom": {"start": {"H236": [-0.43, 1.97, -0.28], "H235": [-1.1, 2.21, -0.05], "Si101": [-0.84, -1.08, -0.72], "Si219": [-0.99, -0.19, 1.59], "O113": [2.38, 0.98, 0.24], "O215": [-0.69, 1.25, 2.28], "O105": [-1.9, -2.35, -0.23], "O133": [-0.57, -1.52, 2.53], "O154": [1.71, -0.73, 2.4], "Si90": [-2.03, 0.33, -2.22], "O220": [-2.64, -0.51, 1.73], "Si95": [0.76, -2.37, -2.04], "Si102": [2.6, 1.91, -1.05], "Si93": [0.88, 3.06, -2.29], "O109": [-3.39, 1.91, 0.54], "Si85": [-0.59, 1.69, -3.56], "Si156": [0.84, -1.65, 3.55], "Si98": [-3.75, 1.39, -0.95], "Hf196": [-2.56, -2.63, 2.04], "Si191": [-1.49, 2.43, 3.11], "H114": [-0.45, 4.52, 0.24], "Si100": [-3.0, -3.43, -1.0], "O135": [-1.42, 3.88, 2.39], "Hf172": [-4.24, 0.96, 2.12], "O207": [-3.03, 2.0, 3.23], "Si103": [-0.09, 4.86, -1.16], "O165": [1.13, -0.55, 4.76], "Si82": [-3.25, -1.0, -3.77], "Si87": [-0.55, -3.65, -3.65], "O147": [-2.59, -2.26, 4.2], "O221": [-1.95, 0.21, 5.1]}, "top, those over 0.1 Å from the start": {"H236": [0.0, 0.0, 0.0], "H235": [0.4, 0.08, -1.01], "Si101": [-0.77, -1.1, -0.95], "Si219": [-1.01, -0.12, 1.65], "Si95": [0.76, -2.5, -2.12], "H114": [-0.5, 4.42, 0.25]}, "end, those over 0.1 Å from the start": {"H236": [-0.65, 0.48, 0.58], "H235": [0.28, -1.0, -0.12], "Si101": [-0.66, -1.45, -1.17], "Si219": [-1.08, 0.16, 1.93], "O215": [-0.75, 1.49, 2.77], "O105": [-1.84, -2.38, -0.33], "O133": [-0.6, -1.3, 2.57], "O154": [1.71, -0.6, 2.45], "Si90": [-1.93, 0.21, -2.26], "O220": [-2.68, -0.3, 1.9], "Si95": [0.82, -2.74, -2.39], "Si102": [2.64, 1.82, -1.09], "Si93": [0.92, 2.93, -2.33], "Si85": [-0.53, 1.57, -3.62], "Si156": [0.82, -1.52, 3.57], "Si98": [-3.67, 1.28, -0.94], "Hf196": [-2.56, -2.43, 2.03], "Si191": [-1.64, 2.71, 3.35], "H114": [-0.44, 4.32, 0.23], "O135": [-1.49, 4.08, 2.5], "Hf172": [-4.3, 1.14, 2.23], "O207": [-3.18, 2.28, 3.34], "Si103": [-0.07, 4.7, -1.16], "O165": [1.11, -0.45, 4.8], "Si82": [-3.2, -1.09, -3.81], "Si87": [-0.56, -3.92, -3.84], "O147": [-2.62, -2.08, 4.22], "O221": [-2.0, 0.4, 5.16]}}, "other_routes_in_r²SCAN": ["Its top lies 0.00 eV over the given one's."], "run_times": ["r²SCAN relaxation in our DFT code (234 atoms): 97 s on 16 vCPUs (AMD EPYC).", "r²SCAN single point with a search for lower states in our DFT code, 5 runs (233 to 235 atoms): 191 to 742 s each on 16 vCPUs (AMD EPYC, Intel Xeon).", "sketches of the reaction's routes from a model of springs: 4 s on 2 vCPUs (Intel Xeon).", "searches for saddles and their ends with a learned potential, and not DFT (235 atoms): 78 s on one shared H100.", "r²SCAN single point in our DFT code, 2 runs (235 atoms): 59 to 116 s each on 16 vCPUs (AMD EPYC, AMD EPYC 9755).", "r²SCAN relaxation of a reaction's end in our DFT code, 5 runs (233 to 235 atoms): 92 to 164 s each on 16 vCPUs (AMD EPYC, Intel Xeon, Intel Xeon 6975P-C).", "search of the reaction's routes with the learned potential PET-MAD (235 atoms): 479 s on 16 vCPUs (AMD EPYC).", "r²SCAN elastic band in our DFT code, 2 runs (235 atoms): 957 to 1,922 s each on 16 vCPUs (AMD EPYC, Intel Xeon).", "HSE06 relaxation in our DFT code (234 atoms): 419 s on 16 vCPUs (AMD EPYC).", "HSE06 single point with a search for lower states in our DFT code (234 atoms): 46 s on one H200.", "HSE06 relaxation of a reaction's end in our DFT code, 2 runs (235 atoms): 550 to 768 s each on 16 vCPUs (Intel Xeon, Intel Xeon 6975P-C).", "HSE06 elastic band in our DFT code (235 atoms): 3,508 s on 32 vCPUs (Intel Xeon).", "HSE06 single point with a search for lower states in our DFT code, 4 runs (233 to 235 atoms): 47 to 48 s each on one H100.", "HSE06 relaxation of a reaction's end in our DFT code (233 atoms): 17 s on one H100.", "HISS single point with a search for lower states in our DFT code, 5 runs (233 to 235 atoms): 65 to 94 s each on one H100.", "RPBE single point with a search for lower states in our DFT code, 5 runs (233 to 235 atoms): 99 to 180 s each on 16 vCPUs (AMD EPYC, Intel Xeon).", "r²SCAN+rVV10 single point with a search for lower states in our DFT code, 5 runs (233 to 235 atoms): 141 to 1,326 s each on 16 vCPUs (AMD EPYC, Intel Xeon).", "r²SCAN displacements of hydrogen in our DFT code, 3 runs (235 atoms): 257 to 408 s each on 16 vCPUs (AMD EPYC, Intel Xeon)."]}